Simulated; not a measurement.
{"formula": "Sn5Po6", "space_group": "C2/m", "property": "Mössbauer parameters", "of": {"nucleus": "119Sn"}, "method": {"name": "r²SCAN+rVV10", "program": "dft", "known_error": "In our tests its isomer shifts missed 27 measured ones by 0.12 mm/s on average, and its splittings were typically a quarter off, and too large for tin(II)."}, "notes": ["The parameters are for atoms at rest. Velocities are for the γ ray of 23.87 keV. The splitting has the sign of eQVzz, for the excited level's tabulated quadrupole moment Q of −132 mb (Stone, IAEA, INDC(NDS)-0833, 2021). A site's number counts its element's sites in the structure's order.", "The isomer shift is against CaSnO₃ or SnO₂, from the density at the nucleus by a straight line that is fitted to the measured shifts of 27 sites. How well it ranks similar crystals hasn't been tested.", "Spin–orbit coupling is left out, which can move the gradients at and beside Sn and Po. In our tests it moved some heavy elements' by next to nothing, and Bi's in Bi₂Se₃ by over half.", "The remaining notes are on the crystal's structure and ground state.", "Nearly all the compounds of Po from which the hull is built are copies of like elements' compounds, so a missing competing phase is likelier than usual."], "caution": "The crystal's structure or ground state is in some doubt; see the notes after the results.", "values": {"sites": {"Sn1": {"isomer_shift_mm_per_s": 3.04, "quadrupole_splitting_mm_per_s": 0.1, "Vzz_1e21_V_per_m2": -1.22, "asymmetry": 0.25, "Vzz_axis": "towards a neighbouring Po"}, "Sn2": {"isomer_shift_mm_per_s": 3.09, "quadrupole_splitting_mm_per_s": -0.14, "Vzz_1e21_V_per_m2": 1.61, "asymmetry": 0.44, "Vzz_axis": "towards a neighbouring Po"}, "Sn3": {"isomer_shift_mm_per_s": 3.06, "quadrupole_splitting_mm_per_s": -0.12, "Vzz_1e21_V_per_m2": 1.42, "asymmetry": 0.5, "Vzz_axis": "towards a neighbouring Po"}}, "mean_isomer_shift_mm_per_s": 3.07}, "structure": {"cell": {"a": 7.64, "b": 13.566, "c": 7.775, "beta": 110.97}, "sites": [["Sn", "2a", 0, 0, 0], ["Sn", "4g", 0, 0.3125, 0], ["Sn", "4h", 0, 0.1557, 0.5], ["Po", "4i", 0.2638, 0, 0.7608], ["Po", "8j", 0.2325, 0.3403, 0.7343]], "relaxed_in": "r²SCAN+rVV10", "starting_structure": "a guess, made by putting other elements into another crystal's structure, with its cell estimated from like compounds, by learned potentials and a fit to DFT's volumes"}, "ground_state": {"method": "r²SCAN+rVV10", "program": "dft", "energy_above_hull_meV_per_atom": 23, "magnetic_order": "none"}, "notes_on_the_results": {"notes": ["At Sn1, a coarser mesh of k-points changes the quadrupole splitting by 0.01 mm/s.", "At Sn2, a coarser mesh of k-points changes the quadrupole splitting by 0.01 mm/s.", "At Sn3, a coarser mesh of k-points changes the quadrupole splitting by 0.01 mm/s.", "By Löwdin's projections, Sn1's valence shell holds 1.79 s and 2.15 p electrons, of which the p orbital along the axis of Vzz holds 0.72 electrons, and the two across it 0.71 each on average; Sn2's valence shell holds 1.80 s and 2.13 p electrons, of which the p orbital along the axis of Vzz holds 0.70 electrons, and the two across it 0.72 each on average; Sn3's valence shell holds 1.78 s and 2.16 p electrons, of which the p orbital along the axis of Vzz holds 0.72 electrons, and the two across it 0.72 each on average. These counts move charge from anions to cations, so they compare only between sites with like neighbours, and to about 0.03 electron. In our tests an imbalance of under 0.2 electron followed the gradient poorly. In a few test crystals an s electron was worth about +3.6 mm/s of shift, and a p electron −0.4.", "The remaining notes are on the crystal's structure and ground state.", "Spin–orbit coupling takes the ground state's density of states at the Fermi level from 0.60 to 0.43 per eV per atom. So large a change may come from a sharp peak, and is then unreliable."]}, "run_times": {"this_property": ["r²SCAN+rVV10 single point with electric field gradients, 2 runs (11 atoms): 30 s (294 k-points) and 41 s (525 k-points) on 16 vCPUs (Intel Xeon).", "r²SCAN+rVV10 single point (11 atoms, 294 k-points): 34 s on 16 vCPUs (Intel Xeon).", "Together these used 28 vCPU-minutes."]}}